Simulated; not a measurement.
{"formula": "PtSn5", "space_group": "I4/mcm", "property": "orbital make-up of the electronic states", "method": {"name": "r²SCAN, with Löwdin's projections of the states", "program": "our DFT code", "known_error": "In our tests on 61 crystals, our DFT code and VASP agreed within 0.05 eV on a centre and 1 point on a share nine times in ten, but another choice of orbitals often changes a share by 10 to 60% of itself, and typically moves a centre by 0.1 eV, or by 0.3 for an early metal's d and 0.7 for a metal's p."}, "notes": ["Our DFT code projects the states on free atoms' orbitals, made orthogonal by Löwdin's method, and our own script averages over energy, so counts and shares are approximate.", "A shell's centre is the mean energy of the middle 80% of its filled states, over all its element's atoms, and its marks are the means around their 10% and 90% points. Its count includes its share of the bonds, so a formally empty shell has one too.", "Energies are from the Fermi level, and states are counted down to −12 eV, or −17 for Sn 5s and Sn 5p. A shell may have gaps between its marks, so its centre is a mean and needn't be a level. Weight in a distant band can pull a mark far out, and the centre too.", "Densities of states are of both spins, and are converged to about 5%, except beside narrow peaks and in dips. Those at the Fermi level are averaged over about 0.1 eV, so beside a steep edge they take in its tail.", "The rest of the states lies in shells that aren't named, such as most elements' outer s, or in no orbital, as between the atoms. Most metals' empty p shells aren't projected on, so their neighbours' counts and shares take in part of that weight.", "These states are calculated without spin–orbit coupling, which would split Pt 5d and Sn 5p.", "The remaining notes are on the crystal's structure and ground state.", "r²SCAN puts grey tin, the reference for Sn, about 0.1 eV per atom too far below white tin, the metal (against the real difference in Mehl et al., arXiv:2010.07168). So a metal's formation energy can be about 0.1 eV too high for each Sn atom, as our fit to measured intermetallics also finds, with a wide scatter. That changes its energy above the hull only where elemental Sn is a competing phase."], "values": {"filled_shells": {"Pt 5d": {"electrons_per_atom": 9.0, "centre_eV": -3.82, "lower_mark_eV": -5.9, "upper_mark_eV": -2.1}, "Sn 5s": {"electrons_per_atom": 1.6, "centre_eV": -6.82, "lower_mark_eV": -10.1, "upper_mark_eV": -2.0}, "Sn 5p": {"electrons_per_atom": 2.4, "centre_eV": -3.48, "lower_mark_eV": -8.5, "upper_mark_eV": -0.6}}, "states_at_the_fermi_level_per_eV_per_atom": 0.51, "mean_states_per_eV_per_atom_in_ranges_from_the_fermi_level": {"−1.5 to 0 eV": 0.46, "−0.3 to 0 eV": 0.43, "0 to 0.3 eV": 0.5, "0 to 1.5 eV": 0.45}, "shares_at_the_fermi_level_percent": {"Sn 5p": 70, "Sn 5s": 16, "Pt 5d": 8, "the rest": 5}, "states_at_the_fermi_level_per_eV_per_atom_of_its_element": {"Pt 5d": 0.26, "Sn 5s": 0.099, "Sn 5p": 0.43}}, "structure": {"cell": {"a": 6.507, "c": 14.497}, "sites": [["Pt", "4a", 0, 0, 0.25], ["Sn", "4c", 0, 0, 0], ["Sn", "16l", 0.1632, 0.6632, 0.1504]], "relaxed_in": "r²SCAN", "starting_structure": "a calculated one from the Alexandria database"}, "ground_state": {"method": "r²SCAN", "program": "our DFT code", "energy_above_hull_meV_per_atom": 174, "magnetic_order": "none"}, "notes_on_the_results": {"notes": ["Within 1.5 eV of the Fermi level the density of states, per eV and atom and averaged over about 0.1 eV, is highest (0.56) at −1.25 eV. Within 1.5 eV of the Fermi level it is lowest (0.34) at +0.85 eV.", "The remaining notes are on the crystal's structure and ground state.", "The crystal's relaxation began in space group C2/m with 12 atoms in the primitive cell, and ended within 0.03 Å of the higher symmetry of space group I4/mcm."]}, "run_times": {"this_property": ["Our DFT code, r²SCAN single point with density of states (12 atoms, 180 k-points, 1,089-point k-mesh for the density of states): 3.0 min on 16 vCPUs (Intel Xeon)."]}}